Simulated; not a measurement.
{"formula": "MgPdCuGa", "space_group": "F-43m", "property": "plasma frequency and Fermi velocity", "method": {"name": "r²SCAN", "program": "The DFT code and BoltzTraP2 26.3.1", "known_error": "In our tests on 28 metals, its plasma frequencies missed the measured ones by 13% in the median and were mostly too high, most of all in the magnets Fe and FeSn, at 1.7 and 2.6 times the measured."}, "notes": ["BoltzTraP2 interpolated the bands from 120 irreducible k-points. The sums over the Fermi surface are at 300 K, without spin–orbit coupling. The plasma frequency is Drude's, unscreened. All electrons are taken to have one mean free path λ, which isn't calculated. Correlations that make electrons heavier are left out."], "structure": {"cell": {"a": 6.132}, "sites": [["Mg", "4a", 0, 0, 0], ["Pd", "4c", 0.25, 0.25, 0.25], ["Cu", "4d", 0.75, 0.75, 0.75], ["Ga", "4b", 0.5, 0.5, 0.5]], "relaxed_in": "r²SCAN", "starting_structure": "a calculated one from the Open Quantum Materials Database"}, "values": {"plasma_frequency_eV": 8.33, "rms_fermi_velocity_1e5_m_per_s": 11.6, "resistivity_times_mean_free_path_1e-16_ohm_m2": 8.25}, "ground_state": {"method": "r²SCAN", "program": "dft", "energy_above_hull_meV_per_atom": 43, "magnetic_order": "none"}, "notes_on_the_results": {"notes": ["On their own k-mesh, these sums have 0.29 states per eV and atom at the Fermi level."]}, "run_times": {"this_property": ["r²SCAN single point with band energies, 3 runs (4 atoms, 9×9×9 k-mesh): from 6 s (bands at 56 k-points) to 15 s (bands at 320 k-points) on 4 vCPUs (AMD EPYC), summing to 29 s.", "BoltzTraP2, band interpolation and Boltzmann transport, 2 runs (4 atoms, 3 bands): 7 s (56 irreducible k-points) and 7 s (120 irreducible k-points) on 4 vCPUs (Intel Xeon).", "Together these used 2.9 vCPU-minutes."]}}